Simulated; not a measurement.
{"formula": "C17H13NO", "space_group": "P-1", "property": "electric field gradients and quadrupole couplings", "method": {"name": "r²SCAN+rVV10", "program": "dft", "known_error": "In our tests on 74 crystals, 83 quadrupole couplings of various elements lay typically 10% from the measured ones, and within 25% four times in five, though small ones can be far off."}, "notes": ["The gradients are for atoms at rest. Vzz is the tensor's principal value of largest size. A coupling is the size of eQVzz/h, for the isotope's tabulated quadrupole moment Q (Stone, IAEA, INDC(NDS)-0833, 2021). A site's number counts its element's sites in the structure's order.", "Our tests had no ²H, and no ¹⁴N in a molecule. Where water or a CH₃, NH₃ or NH₄ group turns, a measured coupling is an average, and can be far smaller.", "The remaining notes are on the crystal's structure and ground state.", "In a crystal of molecules, the gap in r²SCAN+rVV10 was typically 35 to 45% narrower than by G₀W₀ in our tests."], "caution": "Some of these results are doubtful; see the notes after them.", "values": {"sites": {"C1": {"Vzz_1e21_V_per_m2": 3.07, "asymmetry": 0.06}, "C2": {"Vzz_1e21_V_per_m2": 3.25, "asymmetry": 0.13}, "C3": {"Vzz_1e21_V_per_m2": 3.23, "asymmetry": 0.11}, "C4": {"Vzz_1e21_V_per_m2": 0.76, "asymmetry": 0.92}, "C5": {"Vzz_1e21_V_per_m2": 2.5, "asymmetry": 0.46}, "C6": {"Vzz_1e21_V_per_m2": 3.12, "asymmetry": 0.48}, "C7": {"Vzz_1e21_V_per_m2": 3.77, "asymmetry": 0.23}, "C8": {"Vzz_1e21_V_per_m2": 4.86, "asymmetry": 0.21}, "C9": {"Vzz_1e21_V_per_m2": 1.72, "asymmetry": 0.32}, "C10": {"Vzz_1e21_V_per_m2": 2.45, "asymmetry": 0.12}, "C11": {"Vzz_1e21_V_per_m2": 3.08, "asymmetry": 0.21}, "C12": {"Vzz_1e21_V_per_m2": 2.82, "asymmetry": 0.17}, "C13": {"Vzz_1e21_V_per_m2": 3.16, "asymmetry": 0.22}, "C14": {"Vzz_1e21_V_per_m2": 3.03, "asymmetry": 0.15}, "C15": {"Vzz_1e21_V_per_m2": 3.01, "asymmetry": 0.31}, "C16": {"Vzz_1e21_V_per_m2": 2.99, "asymmetry": 0.18}, "C17": {"Vzz_1e21_V_per_m2": 3.41, "asymmetry": 0.15}, "H1": {"Vzz_1e21_V_per_m2": 2.92, "asymmetry": 0.06, "isotope": "2H", "quadrupole_coupling_size_MHz": 0.202, "highest_NQR_line_MHz": 0.154}, "H2": {"Vzz_1e21_V_per_m2": 2.78, "asymmetry": 0.07, "isotope": "2H", "quadrupole_coupling_size_MHz": 0.192, "highest_NQR_line_MHz": 0.147}, "H3": {"Vzz_1e21_V_per_m2": 2.82, "asymmetry": 0.05, "isotope": "2H", "quadrupole_coupling_size_MHz": 0.195, "highest_NQR_line_MHz": 0.149}, "H4": {"Vzz_1e21_V_per_m2": 2.88, "asymmetry": 0.07, "isotope": "2H", "quadrupole_coupling_size_MHz": 0.199, "highest_NQR_line_MHz": 0.152}, "H5": {"Vzz_1e21_V_per_m2": 2.85, "asymmetry": 0.02, "isotope": "2H", "quadrupole_coupling_size_MHz": 0.197, "highest_NQR_line_MHz": 0.149}, "H6": {"Vzz_1e21_V_per_m2": 2.44, "asymmetry": 0.06, "isotope": "2H", "quadrupole_coupling_size_MHz": 0.168, "highest_NQR_line_MHz": 0.129}, "H7": {"Vzz_1e21_V_per_m2": 2.77, "asymmetry": 0.03, "isotope": "2H", "quadrupole_coupling_size_MHz": 0.191, "highest_NQR_line_MHz": 0.145}, "H8": {"Vzz_1e21_V_per_m2": 2.75, "asymmetry": 0.07, "isotope": "2H", "quadrupole_coupling_size_MHz": 0.19, "highest_NQR_line_MHz": 0.146}, "H9": {"Vzz_1e21_V_per_m2": 2.84, "asymmetry": 0.05, "isotope": "2H", "quadrupole_coupling_size_MHz": 0.196, "highest_NQR_line_MHz": 0.15}, "H10": {"Vzz_1e21_V_per_m2": 2.9, "asymmetry": 0.07, "isotope": "2H", "quadrupole_coupling_size_MHz": 0.2, "highest_NQR_line_MHz": 0.154}, "H11": {"Vzz_1e21_V_per_m2": 2.92, "asymmetry": 0.06, "isotope": "2H", "quadrupole_coupling_size_MHz": 0.202, "highest_NQR_line_MHz": 0.155}, "H12": {"Vzz_1e21_V_per_m2": 2.83, "asymmetry": 0.05, "isotope": "2H", "quadrupole_coupling_size_MHz": 0.196, "highest_NQR_line_MHz": 0.149}, "H13": {"Vzz_1e21_V_per_m2": 2.78, "asymmetry": 0.06, "isotope": "2H", "quadrupole_coupling_size_MHz": 0.192, "highest_NQR_line_MHz": 0.147}, "O": {"Vzz_1e21_V_per_m2": -18.1, "asymmetry": 0.27, "isotope": "17O", "quadrupole_coupling_size_MHz": 11.2, "highest_NQR_line_MHz": 3.31}, "N": {"Vzz_1e21_V_per_m2": -9.38, "asymmetry": 0.19, "Vzz_axis": "at 58° to its shortest bond (to C)", "isotope": "14N", "quadrupole_coupling_size_MHz": 4.64, "highest_NQR_line_MHz": 3.7}}}, "structure": {"cell": {"a": 7.455, "b": 8.826, "c": 9.43, "alpha": 94.23, "beta": 86.3, "gamma": 108.41}, "sites": [["C", "2i", 0.0878, 0.2644, 0.518], ["C", "2i", 0.104, 0.1665, 0.3993], ["C", "2i", 0.1921, 0.4261, 0.5228], ["C", "2i", 0.2217, 0.7037, 0.119], ["C", "2i", 0.2213, 0.2284, 0.2818], ["C", "2i", 0.2286, 0.1215, 0.1558], ["C", "2i", 0.2382, 0.8688, 0.0799], ["C", "2i", 0.2203, 0.3256, 0.9944], ["C", "2i", 0.2502, 0.1735, 0.0174], ["C", "2i", 0.2785, 0.9125, 0.9355], ["C", "2i", 0.2826, 0.0684, 0.9025], ["C", "2i", 0.3138, 0.4882, 0.4083], ["C", "2i", 0.3096, 0.8044, 0.826], ["C", "2i", 0.3295, 0.3904, 0.2889], ["C", "2i", 0.3149, 0.1099, 0.7593], ["C", "2i", 0.3446, 0.8498, 0.6879], ["C", "2i", 0.3459, 0.0026, 0.6549], ["H", "2i", 0.0222, 0.0414, 0.3933], ["H", "2i", 0.0067, 0.7859, 0.3929], ["H", "2i", 0.1138, 0.6136, 0.0585], ["H", "2i", 0.1798, 0.5019, 0.6163], ["H", "2i", 0.1863, 0.692, 0.2321], ["H", "2i", 0.1347, 0.3646, 0.0811], ["H", "2i", 0.3546, 0.6776, 0.0945], ["H", "2i", 0.3054, 0.6854, 0.8512], ["H", "2i", 0.3149, 0.2269, 0.7328], ["H", "2i", 0.4005, 0.6127, 0.412], ["H", "2i", 0.37, 0.7672, 0.6042], ["H", "2i", 0.3671, 0.0355, 0.545], ["H", "2i", 0.4314, 0.4396, 0.2036], ["O", "2i", 0.2736, 0.406, 0.8905], ["N", "2i", 0.2161, 0.9698, 0.1842]], "relaxed_in": "r²SCAN+rVV10", "starting_structure": "a measured one from the Crystallography Open Database"}, "ground_state": {"method": "r²SCAN+rVV10", "program": "dft", "energy_above_hull_meV_per_atom": 187, "magnetic_order": "none"}, "notes_on_the_results": {"notes": ["By Löwdin's projections, N's p orbital along the axis of Vzz holds 1.61 electrons, and the two across it 1.15 each on average. These counts move charge from anions to cations, so they compare only between sites with like neighbours, and to about 0.03 electron. In our tests such counts followed large changes of a gradient, but not always those of about 10%.", "Where the asymmetry is near 1, Vzz's sign and axis say little.", "The remaining notes are on the crystal's structure and ground state.", "Its volume ends 9% smaller and its cell's a ends 12% shorter than in the measured structure from which it began. The calculation leaves out thermal and zero-point expansion."]}, "run_times": {"this_property": ["r²SCAN+rVV10 single point with electric field gradients (64 atoms, 72 k-points): 25 s on 16 vCPUs (AMD EPYC).", "r²SCAN+rVV10 single point (64 atoms, 72 k-points): 33 s on 16 vCPUs (AMD EPYC).", "Together these used 15 vCPU-minutes."]}}